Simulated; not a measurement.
{"step": "CH3C* → CH2C* + H*", "face": "Ir(100)", "about": "Part of a network of reactions for the thermal atomic layer deposition of Ir on itself. The slab was cut from the crystal at rev-vdW-DF2's lattice (a = 3.859 Å), and is 7.7 Å thick, with its lowest 60% of atoms held. In rev-vdW-DF2 its surface energy is 22% above that of the lowest face that was tried, (111). In rev-vdW-DF2's tests of this slab with Cl, CO and an adatom, a finer k-mesh than the energies' moved an energy of adsorption by up to 0.009 eV (0.5%), a wider cell (where the site was the same) by 0.02 eV (0.9%), and more held layers by 0.06 eV (3.3%), where the percentages are of those energies' mean size. This face is as it was cut. A real clean Ir(100) takes on a denser, nearly hexagonal top layer, which many adsorbates undo, and which wasn't calculated.", "method": "Plane-wave PAW DFT in our DFT code. rev-vdW-DF2 made the structures and vibrations, from starts that learned potentials proposed, and r²SCAN+rVV10, optB88-vdW and RPBE are single points on those structures. optB88-vdW is close kin to rev-vdW-DF2, so their agreement shows little, and RPBE has no dispersion, so it binds large fragments too weakly. A star marks what is adsorbed. Each fragment is alone in its cell on a clean face, where a film that grows is crowded and rough. Energies are electronic, with no zero-point energy unless they say so. The slab is Ir80, with its lowest 48 atoms held, in a cell of 1.19 nm² by 25 Å, with a dipole correction. Its k-mesh is 2×2 shifted for structures and 3×3 shifted for energies, which are extrapolated from a Gaussian smearing of 0.2 eV. Each energy had a search for lower electronic states. rev-vdW-DF2's also tested for a magnet, and the other methods have spin only where it found one. Wavenumbers are with the slab held still, so by the reduced mass the stretch of a bond to one of its atoms is too low, by up to about half where that atom is much the lighter. Reactants and products are each at their lowest found, and apart, from runs that aren't among those timed here. Atoms count as bonded within 1.22 times the sum of their covalent radii plus 0.1 Å, and hollows of different stacking aren't told apart.", "search": "The learned potential PET-MAD began 18 scans and 40 guesses with the bonds half made, and refined the lowest, which it also tried at 24 other places. Another learned potential climbed from 32 copies of the lowest tops. DFT tried 1 of the lowest paths, and a lower one may exist. Moves between sites and conformers are taken to be faster than the step. One calculator jumped between all these structures, which is the likely cause of any warning on its trajectory's energy.", "known_errors": ["Against 15 barriers of small molecules on Ru, Rh, Ir and NiAl, derived from measurements (three are those of functionals that match molecular beams, one of them RPBE), the mean absolute error was 0.41 eV (46% of the mean size) in rev-vdW-DF2, 0.50 (55%) in r²SCAN+rVV10, 0.35 (39%) in optB88-vdW and 0.16 (18%) in RPBE. On average rev-vdW-DF2 put the 7 from the gas 0.56 eV (77%) too low, the 5 splittings on the surface 0.29 eV (31%) too low and the 3 recombinations 0.28 eV (22%) too high. In rev-vdW-DF2, 29 differences between them of over 0.2 eV (0.87 on average) were 58% off, and 86% had the right sign. So rev-vdW-DF2 missed our pass mark (0.2 eV and 25%, with differences under 50% off and 85% right in sign). RPBE met it. Trends between faces are barely tested. No measured case had a halogen, a precursor or a large ligand, or was on Mo or a silicide.", "A random 162 steps were searched again on PET-MAD alone, about three times as hard and from another seed. In rev-vdW-DF2 its top was over 0.1 eV lower (about 14% of a typical barrier) in 24, and that much higher in 11. Only 10 of the lower ones were converged saddles that lead to the products, and those were at most 0.5 eV lower.", "As a test of the program alone, VASP made r²SCAN+rVV10 single points on the same structures for 1099 steps of smaller fragments without spin. Its barriers differed from our DFT code's by a mean 0.004 eV (0.6% of their mean size), and by at most 0.03."], "outcome": "The top is a saddle that was converged on DFT's forces, with a negative curvature along its mode. DFT relaxations from its two sides gave the structures before and after it. Those could stop at 0.05 eV/Å, so either may be a shelf and no true minimum.", "top_above_the_reactants_eV": {"rev-vdW-DF2": 0.8, "r²SCAN+rVV10": 0.78, "optB88-vdW": 0.87, "RPBE": 0.92, "range": "0.14 eV, 17% of their mean size (0.09 eV without RPBE)"}, "reaction_energy_eV": {"rev-vdW-DF2": 0.09, "r²SCAN+rVV10": 0.0, "optB88-vdW": 0.16, "RPBE": 0.24, "range": "0.24 eV, 196% of their mean size (0.16 eV without RPBE)", "signs": "too near zero to tell"}, "rates": {"about": "By transition-state theory, at kT/h over the highest in free energy of the top and the two sides, with no tunnelling, diffusion or count of equivalent paths. Where two fragments meet, a constant is per site, and is to be multiplied by both coverages. The adsorbate's atoms vibrate harmonically on a rigid slab, with imaginary modes and those under 50 cm⁻¹ raised to that, which understates the entropy of what is loosely bound.", "°C": [200, 300, 400], "forward": {"rev-vdW-DF2_zero_point_change_to_the_top_eV": -0.12, "rev-vdW-DF2_prefactor_over_the_top_at_300_°C_per_s": "1.6e+12", "log10_rate_constant_per_s": {"rev-vdW-DF2": [4.9, 6.2, 7.1], "r²SCAN+rVV10": [5.2, 6.5, 7.3], "optB88-vdW": [4.2, 5.7, 6.7], "RPBE": [3.7, 5.2, 6.2], "range": [1.5, 1.3, 1.1], "range_without_RPBE": [1.0, 0.8, 0.6]}}, "backward": {"rev-vdW-DF2_zero_point_change_to_the_top_eV": 0.0, "rev-vdW-DF2_prefactor_over_the_top_at_300_°C_per_s": "9.8e+12", "log10_rate_constant_per_s": {"rev-vdW-DF2": [5.3, 6.7, 7.7], "r²SCAN+rVV10": [4.7, 6.2, 7.2], "optB88-vdW": [5.4, 6.7, 7.7], "RPBE": [5.7, 7.0, 7.9], "range": [1.0, 0.8, 0.7], "range_without_RPBE": [0.7, 0.5, 0.5]}}}, "in_rev-vdW-DF2": {"apart": {"CH3C*": "C to 4 Ir", "CH2C*": "C to 4 Ir; C to 1 Ir", "H*": "H to 2 Ir"}, "along_the_path": {"before": {"eV_against_the_top_on_the_structures_mesh": -0.77, "parting_C2–H3_Å": 1.1, "bonded": "C to 4 Ir"}, "top": {"eV_against_the_top_on_the_structures_mesh": 0.0, "parting_C2–H3_Å": 1.53, "bonded": "C to 4 Ir; C to 1 Ir; H to 1 Ir"}, "after": {"eV_against_the_top_on_the_structures_mesh": -0.62, "parting_C2–H3_Å": 2.59, "bonded": "C to 4 Ir; C to 1 Ir; H to 2 Ir"}}, "at_the_top": {"bonds_to_the_slab_Å": {"C1–Ir(s)": [2.15, 2.16, 2.17, 2.17], "C2–Ir(s)": [2.3], "H3–Ir(s)": [1.67]}, "own_bonds_Å": {"C1–C2": 1.46, "C2–H4": 1.1, "C2–H5": 1.1}, "bader_charge_e": -0.3, "bader_charges_e": {"C1": -0.44, "C2": -0.04, "H3": 0.01, "H4": 0.08, "H5": 0.08}, "work_function_eV": {"clean": 5.81, "with_it": 5.25}, "d_band_centre_of_the_bonded_atoms_when_clean_eV": -2.02, "largest_move_of_a_slab_atom_Å": 0.23, "wavenumbers_cm-1": "780i 196 251 260 346 401 482 871 1030 1067 1143 1407 1901 2983 3069", "structure_Å": "C1 0.00 0.00 1.04; C2 -0.60 -0.60 2.22; H3 -1.65 -1.65 1.85; H4 -1.30 0.01 2.81; H5 0.00 -1.30 2.81; Ir(s) -1.40 -1.40 0.21; Ir(s) -1.33 1.38 0.02; Ir(s) 1.37 -1.33 0.02; Ir(s) 1.36 1.36 0.06"}}, "run_times": ["a search for a fragment's poses with the learned potential PET-MAD (85 atoms): 179 s on 16 vCPUs (AMD EPYC).", "a search for a step's saddles with the learned potential PET-MAD (85 atoms): 1,080 s on 16 vCPUs (Intel Xeon).", "rev-vdW-DF2 search for a saddle and its ends in our DFT code, with the learned potential PET-MAD choosing the steps (85 atoms): 828 s on 16 vCPUs (AMD EPYC).", "rev-vdW-DF2 relaxation of a slab in our DFT code (80 atoms): 58 s on 16 vCPUs (Intel Xeon).", "rev-vdW-DF2 single point on a slab in our DFT code, with a search for lower electronic states, 3 runs (80 to 85 atoms): 29 to 933 s each on 16 vCPUs (AMD EPYC, Intel Xeon).", "r²SCAN+rVV10 single point on a slab in our DFT code, with a search for lower electronic states, 2 runs (80 to 85 atoms): 193 to 298 s each on 16 vCPUs (AMD EPYC, Intel Xeon).", "optB88-vdW single point on a slab in our DFT code, with a search for lower electronic states, 2 runs (80 to 85 atoms): 49 to 142 s each on 16 vCPUs (AMD EPYC, Intel Xeon).", "RPBE single point on a slab in our DFT code, with a search for lower electronic states, 2 runs (80 to 85 atoms): 56 to 60 s each on 16 vCPUs (AMD EPYC).", "searches for saddles and their ends with a learned potential, and not DFT (85 atoms): 20 s on one shared H100.", "rev-vdW-DF2 force constants of an adsorbate by finite differences in our DFT code (85 atoms): 601 s on 16 vCPUs (AMD EPYC)."]}